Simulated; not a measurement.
{"formula": "YCuMgSe3", "space_group": "P2_1/m", "property": "refractive index and optical absorption", "method": {"name": "r²SCAN by independent particles, moved to HSE06's gap, without excitons, local fields, phonons or spin–orbit coupling", "program": "dft", "known_error": "In our tests on 54 crystals with direct gaps over 1.2 eV, it missed the refractive index measured below the gap by 3% on average, while Abbe numbers were about a quarter too high, and absorption near the edge was often only half the measured."}, "notes": ["The onsets share the error of HSE06's gap. In our tests on 80 compounds of Cu or Ag, HSE06 missed the measured gap by 0.35 eV on average, and was usually too narrow.", "Coordinates of k are in the reciprocal axes of the conventional cell.", "The remaining notes are on the crystal's structure and ground state.", "r²SCAN puts Cu's and Ag's filled d levels too high, so such a compound's gap is typically 0.6 to 1.1 eV too narrow, and can close."], "caution": "Some of these results are doubtful; see the notes after them.", "structure": {"cell": {"a": 7.86, "b": 3.864, "c": 8.672, "beta": 102.26}, "sites": [["Y", "2e", 0.185, 0.25, 0.2451], ["Cu", "2e", 0.0768, 0.25, 0.5764], ["Mg", "2e", 0.6618, 0.25, 0.1612], ["Se", "2e", 0.0919, 0.25, 0.8615], ["Se", "2e", 0.5824, 0.25, 0.8463], ["Se", "2e", 0.7506, 0.25, 0.4873]], "relaxed_in": "r²SCAN", "starting_structure": "a calculated one from the Alexandria database"}, "values": {"refractive_index_at_long_wavelengths": 2.7, "electronic_permittivity": 7.31, "refractive_index_at_589_nm": 2.99, "refractive_index_at_589_nm_by_polarisation": {"at 38° from a": 2.86, "along b": 3.04, "at 25° from c": 3.06}, "birefringence_at_long_wavelengths": 0.158, "birefringence_at_589_nm": 0.2, "abbe_number": null, "onset_of_direct_absorption_at_1_per_μm_eV": 2.1, "onset_above_band_gap_eV": 0.53, "onset_of_direct_absorption_at_10_per_μm_eV": 3.21, "direct_absorption_at_589_nm_per_μm": 1.0, "efficiency_of_an_ideal_solar_cell_0.5_μm_thick_by_direct_absorption_percent": 20.9}, "ground_state": {"method": "r²SCAN", "program": "dft", "energy_above_hull_meV_per_atom": 24, "magnetic_order": "none"}, "notes_on_the_results": {"notes": ["Every transition is moved up by 0.62 eV, which makes the least direct gap 1.62 eV, as in HSE06. The band gap in HSE06 is 1.57 eV, and without phonons nothing is absorbed between the two.", "The transition across r²SCAN's least direct gap, at the zone-boundary point k = (0, 0, 0.5), is weak: its Kane energy 2|p|²/m is 0.23 eV, as a mean over polarisations. The first transition at that point whose mean Kane energy is 1 eV or more lies 0.94 eV higher.", "Direct absorption that is under 1 per μm, but can still matter in a thick piece, begins at the least direct gap of 1.62 eV.", "Some polarisation reaches 1 per μm at 1.65 eV, and at 2.44 eV all of them do, a spread of 0.79 eV. The first polarisation lies along b and the last at 39° from c, 90° apart.", "Up to 9 eV, the mean ε₂, smoothed, has peaks of 6.8 at 3.6 eV and 9.0 at 5.7 eV.", "Light of 589 nm lies above the direct gap, so the index there is the real part of a complex one, which we haven't tested and which can change fast with the wavelength. The mean index rises by 0.2429 from 656 to 486 nm, for an Abbe number of 8.2, which doesn't count, since the crystal absorbs at or near those wavelengths.", "Sunlight (AM1.5G) offers 26.4 mA/cm² above the band gap of 1.57 eV, of which a film 500 nm thick on a mirror, with no reflection at its front, absorbs 18.0. With only the radiative loss of a perfect absorber with that gap, a film's efficiency would be 20.9%."]}, "run_times": {"this_property": ["HSE06 single point with band energies (12 atoms, 72 k-points, bands at 3 k-points): 48 s on 16 vCPUs (AMD EPYC).", "r²SCAN single point with independent-particle optics, 2 runs (12 atoms, 72 k-points): 26 s (1 k-point for the optics, 28 empty bands) and 6.8 min (59 empty bands) on 4 vCPUs (AMD EPYC).", "Together these used 42 vCPU-minutes."]}}